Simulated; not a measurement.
{"material": "amorphous SiO₂/largely crystalline HfO₂ with an oxide layer of Al, at 3.6×10¹⁴ cations/cm²", "family": "thinner and thicker dipole layers between amorphous silica and largely crystalline hafnia", "design": {"dopant": "Al", "codopant": null, "share": 50, "cations": 4}, "added_cations_1e14_per_cm2": {"Al": 3.63}, "method": "Learned potentials made this structure. NEP89 quenched the two films, and PET-MAD relaxed them, and then, with every mass set to 25 u, melted the middle of the stack at 5000 K, held it at 3200 K for 4.5 ps, cooled it to 1400 K in 9 ps and then to 100 K, and relaxed it. r²SCAN at 500 eV (PAW, Γ point, dipole correction) then relaxed it for up to 12 steps, towards 0.12 eV/Å. Atoms tagged 0 stayed where the potentials put them, and those tagged 2 moved as one body. The undoped stacks' and crystalline oxides' values were calculated beforehand in the DFT code, with the same PAW files. A threshold shift is the vacuum step of a blank, which is the same stack with a layer of HfO₂, less this stack's. The blank's layer has as many cations as this one. What HSE06 adds to the blank is taken from a blank with eight. No cell was tested for whether bonds still join the silica to the hafnia.", "check_against_measurements": "At this dose the method failed its check. With La, Al and Y, mean shifts from the blank were 0.165 V off, where predicting no shift gives 0.166, though the three came out in the measured order. From the stack with no layer, which wasn't the check's zero, they were 0.05 V off. The measured values were interpolated or scaled from other doses, and the other elements and quantities are unchecked at this one. Measured with Al alone, in other stacks: +40 mV for each 10¹⁴/cm² (Suarez-Segovia et al., IEEE Electron Device Letters), and +0.12 V for 0.56 nm of its oxide (Zheng et al., IEEE Transactions on Electron Devices, 2022).", "limits": "There is no silicon channel, gate metal or fixed charge, and the layer was put at the interface by hand. The potentials have no explicit long-range electrostatics. PET-MAD's energies favour large dipoles more than r²SCAN's do, so it probably exaggerates differences between layers. The slab's free faces can set its gap. The melt's height is fixed by an assumed volume for each oxide, which the added thickness mostly repeats.", "note": "This is one small glass. Its step scatters from glass to glass by 0.6 to 1.2 V, depending on the layer, so only the mean of many is a prediction. A state's shares are as the DFT code divides it among the atoms, and another division would give other shares.", "zero_of_the_shifts": "The blank only adds HfO₂ to HfO₂, which should shift nothing, yet its vacuum step lies 0.21 ± 0.05 V from that of the stack with no layer, for an unknown cause. So the zero of these shifts is unsure by about that much, and those from the blank were mostly more negative than the measured ones.", "threshold_shift_of_all_cells_V": {"mean": 0.254, "standard_error": 0.081, "cells": 128, "mean_from_the_stack_with_no_layer": 0.468}, "r2SCAN": {"vacuum_step_hafnia_less_silica_eV": -1.194, "slab_gap_eV": 4.13, "highest_filled_state_shares": {"Si": 0.0, "O": 0.95, "Hf": 0.04, "Al": 0.01}, "lowest_empty_state_shares": {"Si": 0.0, "O": 0.4, "Hf": 0.6, "Al": 0.0}, "threshold_shift_V": -0.97, "largest_force_left_eV_per_angstrom": 0.119, "dopants": {"Al": {"effective_coordination_number": 4.14, "oxygen_bond_angstrom": 1.793, "share_of_its_oxygens_on_Si": 0.18, "share_of_its_oxygens_on_Hf": 0.88}}, "Si_O_Si_bridges": 44, "oxygens_on_one_Si": 8, "O_O_bonds": 0}, "structure_from_the_learned_potentials": {"cell_angstrom": [10.5, 10.5, 27.0], "elements": "Si Si O O Si O Si O O O O O Si O O O Si O O O O Si O O Si O O O O O Si O O O O O O Si O O Si O O O Si O O O O O O Si O Si O O O Si O Si Si O Si Si Si Si Si O Si O Si O O O O Hf O Hf O O Hf O O Hf Hf Hf O Hf Hf O Hf O O O O O O O O Hf Hf O O O Hf Hf O Hf O O O O O Hf O O Hf Hf O O O Hf O O O O O Hf O O O Hf Hf O O O O Hf Hf Hf O O O O O Al O O Al O O Al O Al", "tags": "1110110010101001010011110011100110001110111001110010000001111010000001102221222211111211211112222121222122122211211222111121112111222122112121211111111111", "positions_angstrom": [[10.318, 8.153, 11.11], [4.53, 6.8, 12.758], [9.705, 7.745, 9.668], [8.092, 8.083, 7.555], [0.107, 2.372, 8.785], [4.948, 8.132, 11.943], [3.524, 4.917, 7.581], [3.116, 3.634, 6.636], [2.738, 9.683, 13.346], [4.098, 6.416, 5.089], [4.963, 3.692, 13.862], [0.769, 2.7, 5.66], [2.237, 9.957, 11.805], [2.774, 8.664, 6.059], [2.64, 6.227, 7.222], [7.673, 2.161, 9.474], [5.498, 5.743, 5.721], [10.352, 0.873, 9.433], [1.29, 6.825, 5.133], [4.812, 10.078, 5.653], [3.353, 10.45, 10.723], [4.305, 4.667, 10.493], [10.174, 3.348, 10.011], [5.327, 1.447, 12.562], [6.309, 0.128, 5.847], [5.06, 5.32, 7.228], [2.843, 2.259, 13.253], [3.966, 5.819, 11.583], [3.354, 4.649, 9.167], [6.863, 2.955, 7.29], [2.055, 2.389, 6.616], [5.216, 1.393, 9.217], [1.433, 5.199, 16.789], [10.346, 6.828, 7.474], [1.585, 2.335, 8.174], [8.13, 5.674, 8.568], [1.061, 0.759, 11.864], [8.646, 2.971, 10.498], [6.187, 10.066, 14.612], [6.619, 6.899, 5.665], [10.099, 0.594, 11.031], [9.623, 9.617, 11.404], [6.982, 7.062, 10.527], [3.594, 10.123, 8.088], [2.75, 7.057, 5.828], [8.046, 4.428, 10.943], [5.791, 4.857, 9.841], [5.478, 9.228, 9.67], [6.418, 1.572, 5.088], [9.166, 7.465, 5.233], [9.013, 1.722, 11.535], [3.431, 10.082, 6.482], [10.021, 4.987, 5.723], [7.791, 7.989, 5.948], [2.642, 0.963, 6.118], [6.151, 4.342, 5.114], [6.517, 0.387, 7.432], [2.955, 8.59, 14.575], [1.408, 8.658, 11.228], [4.421, 10.453, 9.45], [4.301, 2.677, 12.788], [9.66, 3.036, 7.643], [7.228, 5.54, 9.976], [9.029, 7.041, 8.394], [10.364, 6.546, 5.863], [6.956, 3.012, 5.657], [6.589, 1.735, 8.318], [8.534, 3.008, 5.261], [9.867, 3.431, 6.068], [7.013, 3.268, 15.97], [6.175, 8.464, 10.938], [7.341, 9.453, 5.395], [5.909, 7.375, 21.906], [8.301, 9.124, 19.899], [3.101, 0.374, 21.854], [8.108, 5.505, 17.828], [5.58, 2.125, 20.095], [9.718, 0.371, 20.384], [5.908, 0.375, 21.906], [3.052, 9.126, 19.897], [0.224, 7.162, 16.47], [9.571, 3.833, 18.336], [1.299, 2.54, 17.021], [3.108, 1.943, 17.674], [9.851, 5.412, 13.38], [7.053, 9.124, 21.483], [4.32, 7.404, 18.192], [7.964, 2.432, 17.78], [4.467, 7.375, 20.379], [6.825, 6.253, 16.51], [2.84, 8.989, 17.703], [1.775, 8.519, 15.681], [4.26, 0.142, 18.228], [5.58, 5.624, 20.094], [3.051, 2.126, 19.897], [0.659, 0.371, 21.909], [3.051, 5.628, 19.897], [5.78, 6.279, 13.613], [8.349, 3.876, 21.858], [5.996, 4.866, 15.02], [1.805, 5.622, 21.484], [5.908, 3.876, 21.908], [0.33, 9.123, 20.096], [4.426, 5.873, 16.152], [7.054, 5.624, 21.484], [1.804, 2.122, 21.484], [8.118, 4.622, 14.077], [7.054, 2.124, 21.485], [0.659, 3.873, 21.912], [3.1, 3.874, 21.852], [9.19, 7.381, 18.15], [6.46, 8.75, 17.124], [8.301, 2.126, 19.9], [5.478, 0.071, 16.346], [8.167, 1.555, 13.941], [3.101, 7.375, 21.855], [9.717, 7.372, 20.384], [4.468, 3.876, 20.38], [4.136, 8.844, 15.857], [1.685, 7.396, 17.973], [6.953, 3.973, 18.396], [3.113, 5.624, 17.702], [0.329, 5.622, 20.098], [0.66, 0.995, 14.599], [9.466, 2.559, 16.175], [7.102, 0.659, 17.353], [0.328, 2.123, 20.099], [6.876, 0.427, 13.055], [3.842, 3.818, 18.192], [9.768, 9.214, 16.387], [0.661, 7.372, 21.909], [1.806, 9.121, 21.483], [9.717, 3.872, 20.385], [7.12, 9.505, 11.68], [8.35, 7.375, 21.859], [8.35, 0.373, 21.857], [1.793, 0.158, 17.516], [8.3, 9.332, 17.755], [4.468, 0.376, 20.381], [0.191, 0.731, 16.422], [5.579, 9.125, 20.093], [9.447, 0.546, 18.233], [8.301, 5.627, 19.899], [0.205, 6.614, 14.585], [4.247, 1.614, 16.128], [0.151, 3.931, 16.887], [4.169, 3.294, 11.275], [9.978, 6.869, 12.004], [1.161, 2.119, 13.388], [3.338, 7.23, 13.798], [9.524, 5.359, 16.433], [5.42, 7.351, 16.725], [0.246, 3.642, 13.358], [8.337, 2.992, 14.817]]}, "structure_after_r2SCAN": {"cell_angstrom": [10.5, 10.5, 27.0], "elements": "Si Si O O Si O Si O O O O O Si O O O Si O O O O Si O O Si O O O O O Si O O O O O O Si O O Si O O O Si O O O O O O Si O Si O O O Si O Si Si O Si Si Si Si Si O Si O Si O O O O Hf O Hf O O Hf O O Hf Hf Hf O Hf Hf O Hf O O O O O O O O Hf Hf O O O Hf Hf O Hf O O O O O Hf O O Hf Hf O O O Hf O O O O O Hf O O O Hf Hf O O O O Hf Hf Hf O O O O O Al O O Al O O Al O Al", "tags": "1110110010101001010011110011100110001110111001110010000001111010000001102221222211111211211112222121222122122211211222111121112111222122112121211111111111", "positions_angstrom": [[10.318, 8.154, 11.075], [4.508, 6.785, 12.672], [9.679, 7.804, 9.636], [8.092, 8.083, 7.555], [0.105, 2.355, 8.773], [4.905, 8.124, 11.859], [3.524, 4.917, 7.581], [3.116, 3.634, 6.636], [2.714, 9.656, 13.281], [4.098, 6.416, 5.089], [4.929, 3.674, 13.741], [0.769, 2.7, 5.66], [2.234, 9.945, 11.741], [2.774, 8.664, 6.059], [2.64, 6.227, 7.222], [7.685, 2.144, 9.466], [5.498, 5.743, 5.721], [10.32, 0.851, 9.395], [1.29, 6.825, 5.133], [4.812, 10.078, 5.653], [3.374, 10.441, 10.697], [4.301, 4.609, 10.458], [10.191, 3.329, 10.004], [5.292, 1.391, 12.491], [6.309, 0.128, 5.847], [5.06, 5.32, 7.228], [2.819, 2.2, 13.217], [3.965, 5.776, 11.522], [3.341, 4.635, 9.15], [6.863, 2.955, 7.29], [2.055, 2.389, 6.616], [5.224, 1.389, 9.216], [1.355, 5.13, 16.666], [10.346, 6.828, 7.474], [1.585, 2.335, 8.174], [8.13, 5.674, 8.568], [1.076, 0.747, 11.777], [8.66, 2.952, 10.487], [6.119, 9.949, 14.513], [6.619, 6.899, 5.665], [10.093, 0.572, 10.997], [9.628, 9.608, 11.425], [6.934, 7.016, 10.492], [3.594, 10.123, 8.088], [2.75, 7.057, 5.828], [8.069, 4.416, 10.926], [5.803, 4.763, 9.833], [5.482, 9.204, 9.604], [6.418, 1.572, 5.088], [9.166, 7.465, 5.233], [9.035, 1.709, 11.519], [3.431, 10.082, 6.482], [10.021, 4.987, 5.723], [7.791, 7.989, 5.948], [2.642, 0.963, 6.118], [6.151, 4.342, 5.114], [6.517, 0.387, 7.432], [2.897, 8.531, 14.476], [1.408, 8.652, 11.151], [4.436, 10.445, 9.432], [4.264, 2.619, 12.718], [9.66, 3.036, 7.643], [7.216, 5.502, 9.955], [9.029, 7.041, 8.394], [10.364, 6.546, 5.863], [6.956, 3.012, 5.657], [6.589, 1.735, 8.318], [8.534, 3.008, 5.261], [9.867, 3.431, 6.068], [6.974, 3.252, 15.846], [6.155, 8.432, 10.875], [7.341, 9.453, 5.395], [5.82, 7.308, 21.761], [8.212, 9.057, 19.753], [3.012, 0.307, 21.708], [8.037, 5.434, 17.688], [5.491, 2.058, 19.95], [9.629, 0.304, 20.239], [5.82, 0.308, 21.761], [2.963, 9.059, 19.751], [0.147, 7.1, 16.347], [9.5, 3.77, 18.184], [1.23, 2.477, 16.874], [3.031, 1.878, 17.529], [9.811, 5.35, 13.254], [6.964, 9.057, 21.338], [4.24, 7.34, 18.056], [7.894, 2.369, 17.645], [4.378, 7.308, 20.234], [6.76, 6.211, 16.384], [2.755, 8.922, 17.586], [1.699, 8.442, 15.557], [4.18, 0.076, 18.087], [5.491, 5.557, 19.949], [2.962, 2.059, 19.752], [0.57, 0.304, 21.764], [2.962, 5.561, 19.752], [5.772, 6.291, 13.523], [8.26, 3.809, 21.713], [5.968, 4.837, 14.892], [1.716, 5.555, 21.339], [5.82, 3.809, 21.762], [0.241, 9.056, 19.951], [4.361, 5.816, 16.019], [6.965, 5.557, 21.339], [1.715, 2.055, 21.339], [8.066, 4.56, 13.93], [6.965, 2.057, 21.339], [0.57, 3.806, 21.767], [3.011, 3.807, 21.707], [9.114, 7.314, 18.005], [6.378, 8.681, 17.018], [8.212, 2.059, 19.754], [5.397, 0.001, 16.234], [8.094, 1.472, 13.878], [3.012, 7.308, 21.71], [9.628, 7.305, 20.239], [4.379, 3.809, 20.235], [4.061, 8.777, 15.749], [1.598, 7.33, 17.851], [6.882, 3.903, 18.271], [3.038, 5.556, 17.558], [0.24, 5.556, 19.952], [0.601, 0.917, 14.467], [9.404, 2.491, 16.037], [7.035, 0.592, 17.205], [0.24, 2.056, 19.954], [6.82, 0.346, 12.993], [3.751, 3.753, 18.044], [9.674, 9.148, 16.237], [0.572, 7.305, 21.764], [1.717, 9.054, 21.338], [9.628, 3.805, 20.24], [7.126, 9.452, 11.602], [8.261, 7.308, 21.714], [8.261, 0.306, 21.712], [1.72, 0.092, 17.364], [8.22, 9.271, 17.613], [4.38, 0.309, 20.236], [0.113, 0.664, 16.285], [5.49, 9.058, 19.948], [9.372, 0.477, 18.087], [8.212, 5.56, 19.754], [0.153, 6.542, 14.468], [4.191, 1.558, 15.996], [0.078, 3.862, 16.728], [4.103, 3.23, 11.211], [9.98, 6.843, 11.919], [1.137, 2.078, 13.317], [3.288, 7.185, 13.686], [9.447, 5.287, 16.28], [5.344, 7.291, 16.6], [0.217, 3.589, 13.275], [8.28, 2.944, 14.689]]}, "run_times": ["melt and quench of 2 cells with the learned potential PET-MAD, 64 runs (154 atoms): 1,910 to 7,190 s each on 4 vCPUs (AMD EPYC, Intel Xeon).", "r²SCAN relaxation, 128 runs (154 atoms): 103 to 840 s each on 16 vCPUs (AMD EPYC, Intel Xeon).", "HSE06 single point, 4 runs (154 atoms): 361 to 595 s each on 16 vCPUs (AMD EPYC)."]}